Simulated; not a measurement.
{"formula": "HfTiSnO6", "space_group": "P4_2nm", "property": "band gap", "method": {"name": "HSE06, without phonons or spin–orbit coupling, but for the values that name the coupling", "program": "dft", "known_error": "In our tests on 25 oxides of early transition metals to which it gave 2 to 4 eV, HSE06 missed the measured gap, mostly an edge of absorption, by 0.4 eV on average, and was usually too wide."}, "notes": ["The change that spin–orbit coupling makes to the gap is from HSE06 made self-consistent with it."], "structure": {"cell": {"a": 4.736, "c": 9.382}, "sites": [["Hf", "2a", 0, 0, 0], ["Ti", "2a", 0, 0, 0.3316], ["Sn", "2a", 0, 0, 0.6667], ["O", "4c", 0.1919, 0.1919, 0.1747], ["O", "4c", 0.1902, 0.1902, 0.4944], ["O", "4c", 0.2044, 0.2044, 0.8323]], "relaxed_in": "r²SCAN", "starting_structure": "a calculated one from the Alexandria database"}, "values": {"band_gap_eV": 3.7, "gap_type": "direct", "valence_top_at": "Γ", "conduction_bottom_at": "Γ", "least_direct_gap_eV": 3.7, "band_gap_with_spin_orbit_eV": 3.71, "least_direct_gap_with_spin_orbit_eV": 3.71}, "ground_state": {"method": "r²SCAN", "program": "dft", "energy_above_hull_meV_per_atom": 51, "band_gap_eV": 2.48, "band_gap_with_spin_orbit_eV": 2.48, "magnetic_order": "none"}, "run_times": {"this_property": ["HSE06 single point with band energies (18 atoms, 75 k-points, bands at 3 k-points): 54 s on 16 vCPUs (AMD EPYC).", "HSE06 single point (18 atoms, 18 k-points): 12 s on 16 vCPUs (AMD EPYC).", "HSE06+SOC single point (18 atoms, 18 k-points): 78 s on 16 vCPUs (AMD EPYC).", "Together these used 38 vCPU-minutes."]}}